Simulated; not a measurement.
{"formula": "Ti4CAs2", "space_group": "Pbam", "property": "orbital make-up of the electronic states", "method": {"name": "r²SCAN, with Löwdin's projections of the states", "program": "our DFT code", "known_error": "In our tests on 61 crystals, our DFT code and VASP agreed within 0.05 eV on a centre and 1 point on a share nine times in ten, but another choice of orbitals often changes a share by 10 to 60% of itself, and typically moves a centre by 0.1 eV, or by 0.3 for an early metal's d and 0.7 for a metal's p."}, "notes": ["Our DFT code projects the states on free atoms' orbitals, made orthogonal by Löwdin's method, and our own script averages over energy, so counts and shares are approximate.", "A shell's centre is the mean energy of the middle 80% of its filled states, over all its element's atoms, and its marks are the means around their 10% and 90% points. Its count includes its share of the bonds, so a formally empty shell has one too.", "Energies are from the Fermi level, and states are counted down to −17 eV. A shell may have gaps between its marks, so its centre is a mean and needn't be a level. Weight in a distant band can pull a mark far out, and the centre too.", "Densities of states are of both spins, and are converged to about 5%, except beside narrow peaks and in dips. Those at the Fermi level are averaged over about 0.1 eV, so beside a steep edge they take in its tail.", "The rest of the states lies in shells that aren't named, such as most elements' outer s, or in no orbital, as between the atoms. Most metals' empty p shells aren't projected on, so their neighbours' counts and shares take in part of that weight."], "caution": "The crystal's structure or ground state is in some doubt; see the notes after the results.", "values": {"filled_shells": {"Ti 3d": {"electrons_per_atom": 2.9, "centre_eV": -2.27, "lower_mark_eV": -6.3, "upper_mark_eV": -0.4}, "C 2p": {"electrons_per_atom": 3.4, "centre_eV": -3.67, "lower_mark_eV": -5.1, "upper_mark_eV": -2.9}, "As 4s": {"electrons_per_atom": 1.6, "centre_eV": -11.74, "lower_mark_eV": -12.6, "upper_mark_eV": -9.8}, "As 4p": {"electrons_per_atom": 3.9, "centre_eV": -3.79, "lower_mark_eV": -5.5, "upper_mark_eV": -2.1}}, "states_at_the_fermi_level_per_eV_per_atom": 0.6, "mean_states_per_eV_per_atom_in_ranges_from_the_fermi_level": {"−1.5 to 0 eV": 0.57, "−0.3 to 0 eV": 0.55, "0 to 0.3 eV": 0.68, "0 to 1.5 eV": 0.78}, "shares_at_the_fermi_level_percent": {"Ti 3d": 91, "As 4p": 2, "C 2p": 1, "the rest": 6}, "states_at_the_fermi_level_per_eV_per_atom_of_its_element": {"Ti 3d": 0.95, "C 2p": 0.032, "As 4s": 0.004, "As 4p": 0.036}}, "structure": {"cell": {"a": 6.406, "b": 9.81, "c": 3.41}, "sites": [["Ti", "4g", 0.124, 0.191, 0], ["Ti", "4h", 0.1968, 0.9401, 0.5], ["C", "2a", 0, 0, 0], ["As", "4h", 0.0762, 0.6667, 0.5]], "relaxed_in": "r²SCAN", "starting_structure": "a calculated one from the Alexandria database"}, "ground_state": {"method": "r²SCAN", "program": "our DFT code", "energy_above_hull_meV_per_atom": 52, "magnetic_order": "ferromagnetic", "kind_of_order_is_decided_in_this_method": false}, "notes_on_the_results": {"notes": ["Within 1.5 eV of the Fermi level the density of states, per eV and atom and averaged over about 0.1 eV, is highest (1.11) at the upper end of that range. Within 1.5 eV of the Fermi level it is lowest (0.29) at the lower end of that range.", "The remaining notes are on the crystal's structure and ground state.", "The magnetic order is undecided, since the lowest states are too close to rank with confidence. DFT often gives a metal weak moments that the real one lacks, so this one's may not be real."]}, "run_times": {"this_property": ["Our DFT code, r²SCAN single point with density of states (14 atoms, 240 k-points, 1,330-point k-mesh for the density of states, spin-polarised): 85 s on 16 vCPUs (AMD EPYC)."]}}